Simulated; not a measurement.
{"molecule": "RhBr4", "what": "How rhodium tetrabromide ionises, takes up an electron and breaks into ions, in the gas", "formula": "Br4Rh", "about": "Each species is calculated as one molecule in vacuum, in its lowest form found. Molecules are chosen to fill series, and some have never been made.", "series": ["The ions of MBr4, in the gas", "The ions of RhX4, in the gas", "The ions of RhBrₙ, in the gas", "Ions by the loss of Br from MBr4, in the gas", "Ions by the loss of X from RhX4, in the gas", "Ions by the loss of Br from RhBrₙ, in the gas"], "method": {"program": "PySCF 2.15.1, with density fitting. Our own code converges most of its orbitals, by direct minimisation, moves the atoms, and does some of its sums in a faster order.", "structures": "Relaxed in ωB97X-D3(BJ) and def2-TZVP (def2-SVP on C and H past 12 atoms), with core potentials beyond Kr, and with diffuse s and p functions for an anion. Differences of its forces gave the harmonic vibrations. Hirshfeld's charges and spins rest on spherical, spin-restricted Hartree–Fock atoms in their ground configurations, with fractional fillings.", "search": "A neutral's shapes, conformers and spins were searched with the learned potential OrbMol-v2, and then with DFT. Each ion was relaxed in its likely spins, first in def2-SVP, from the neutral's structure, from forms that the potential proposed and, with up to 8 atoms, from stretched and bent ones. It's the lowest form that any start reached, even if its bonds changed. Other isomers weren't searched for, and may lie lower. For RhBr4⁺ and RhBr3⁺, a low form with other bonds that the search had passed over was then tried in ωB97M-V. Whatever its spin, such a further form is given only if, with the shared terms, it's over 0.05 eV below the first in ωB97M-V, and below it in another functional too.", "energies": "Differences of single points on those structures, with all electrons and scalar relativity (X2C), in x2c-TZVPPall with diffuse s, p and d functions (on H, x2c-TZVPall with a diffuse s). Each electronic state is the lowest found in ωB97X-D3(BJ), and the other methods start from it. Open shells are unrestricted, and so is a singlet where that was found to lower it. The main method is ωB97M-V, whose VV10 term is added after convergence, and B2GP-PLYP is a double hybrid. Each species has the spin that is lowest in ωB97M-V, unless all three other functionals put another lower. PBE0, and r²SCAN more so, tend to spread a hole or an extra electron too widely, which makes such ions too stable. An anion counts only if it holds its electron, in ωB97M-V and at its own structure, since the energy of one that doesn't depends on the basis.", "CCSD(T)": "On BHandHLYP's determinant of the same state, in x2c-QZVPPall with diffuse s to f functions (on H, x2c-TZVPPall with diffuse s and p). The empty orbitals are cut to the natural ones with fillings over about 10⁻⁴, and MP2 adds the rest. The valence is correlated, with the outer core of groups 1 to 12 and the filled d shell of groups 13 and 14. It isn't extrapolated to a complete basis.", "shared_terms": "Every method's value includes the same spin–orbit shift, from two-component X2C with Boettger's screening, in a split-valence basis, with 30% exact and 70% non-collinear Slater exchange, whose spin part is scaled where a transition metal's spin would otherwise change. In tests that scaling itself lowered a state by up to 0.14 eV (2% of an ionisation energy), and which states had it isn't recorded. The shift can also miss much of a degenerate level's lowering, which matters most in small radicals of heavy metals. Adiabatic values and thresholds are for 0 K, with the same unscaled zero-point energies. Vertical ones have none. An affinity is positive where the anion lies below the neutral.", "neutrals_whose_search_was_refined_in_PBE0-D3(BJ)_in_dft": ["RhBr3"]}, "checks_against_measurements": ["On 24 measured vertical ionisation energies of transition metals' compounds (d⁰ and d¹⁰ halides and oxides, metallocenes and two carbonyls), ωB97M-V is off by a mean of 0.22 eV (2.3%), which passes the limit of 5% that was set beforehand, as do its trends. It had no case like this one, so this counts as unchecked.", "On 23 measured adiabatic ionisation energies of transition metals' compounds (small oxides, carbonyls, Cp compounds and three monofluorides), ωB97M-V is off by a mean of 0.22 eV (2.9%), which passes the limit of 5% that was set beforehand, as do its trends. It had no case like this one, so this counts as unchecked.", "On 36 measured adiabatic electron affinities of transition metals' compounds (mostly oxides and carbonyls, with only two halides), ωB97M-V is off by a mean of 0.20 eV (9.8%), which passes the limit of 12% that was set beforehand, as do its trends. It had no case like this one, so this counts as unchecked.", "On 14 measured vertical detachment energies (two thirds of them of metal halides' closed-shell anions), ωB97M-V is off by a mean of 0.13 eV (2.7%), but that is too few to judge. It gave no value for 1 more. Its mean signed error is -2.0%, and its largest is 0.22 eV. Its differences between related molecules are 17% off, and 5 of the 5 that are clearly not zero have the right sign. The other methods' mean errors are PBE0-D3(BJ) 11.1% on 14, r²SCAN-D4 15.0% on 14, B2GP-PLYP-D3(BJ) 5.4% on 14, CCSD(T) 1.2% on 14.", "On 16 measured thresholds of dissociative ionisation (of halomethanes, three hydrides and three carbonyls), ωB97M-V is off by a mean of 0.25 eV (2.1%), which passes the limit of 3% that was set beforehand, as do its trends. It had no case like this one, so this counts as unchecked.", "Vertical affinities and the other thresholds have no check of their own."], "check_of_the_search": "120 of these molecules, of up to 25 atoms, were drawn at random and calculated again from other starts, with twice the search. Of 63 main-group ones, 59 kept their ionisation energies and adiabatic affinity within 0.05 eV (about 0.5% of an ionisation energy), and in 1 a value changed by over 0.2 eV or only one search found the ion. Of 57 with a transition metal, 54 kept their ionisation energies and adiabatic affinity within 0.05 eV (about 0.5% of an ionisation energy), and in none a value changed by over 0.2 eV or only one search found the ion.", "check_in_a_second_code": "Psi4 1.11 repeated ωB97M-V's single points for 56 small molecules drawn at random, from its own first guess and with no search for the electronic state. Of 99 adiabatic ionisation energies and affinities, 88 agree within 0.02 eV (about 0.2% of an ionisation energy, or 1% of an affinity), and 9 differ by over 0.1 eV. In 8 of those Psi4's total energies are the higher, as they would be if it stopped in a higher state. The median difference is 0.3 meV. ", "doubts": ["Some of these results are doubtful; see the notes after them."], "ionisation": {"vertical_ionisation_energy": {"eV": {"ωB97M-V": 9.72, "PBE0-D3(BJ)": 9.38, "r²SCAN-D4": 9.08, "B2GP-PLYP-D3(BJ)": 8.97, "CCSD(T)": 9.39}, "agreement": "They agree on its sign, and span 0.75 eV (8% of ωB97M-V's).", "of_which_eV": {"spin–orbit": -0.05}}, "adiabatic_ionisation_energy": {"eV": {"ωB97M-V": 9.37, "PBE0-D3(BJ)": 9.1, "r²SCAN-D4": 8.84, "B2GP-PLYP-D3(BJ)": 8.76, "CCSD(T)": 9.11}, "agreement": "They agree on its sign, and span 0.61 eV (7% of ωB97M-V's).", "of_which_eV": {"zero-point": 0.01, "spin–orbit": 0.01}}, "the_ion's_relaxation_from_the_neutral's_structure_in_ωB97M-V_eV": -0.41, "the_orbital_that_is_emptied_in_ωB97M-V": {"percent_on": {"Br 4p": 61, "Rh 4d": 38}, "rms_radius_Å": 2.1, "note": "One of the two states is a broken-symmetry singlet, which can make this orbital too local.", "without_that_electron_it_is_a": "singlet"}}, "attachment": {"vertical_electron_affinity": {"eV": {"ωB97M-V": 4.15, "PBE0-D3(BJ)": 3.8, "r²SCAN-D4": 3.51, "B2GP-PLYP-D3(BJ)": 3.76, "CCSD(T)": 3.97}, "agreement": "They agree on its sign, and span 0.64 eV (15% of ωB97M-V's).", "of_which_eV": {"spin–orbit": -0.03}}, "adiabatic_electron_affinity": {"eV": {"ωB97M-V": 4.64, "PBE0-D3(BJ)": 4.4, "r²SCAN-D4": 4.21, "B2GP-PLYP-D3(BJ)": 4.11, "CCSD(T)": 4.45}, "agreement": "They agree on its sign, and span 0.53 eV (11% of ωB97M-V's).", "of_which_eV": {"zero-point": 0.01, "spin–orbit": 0.0}}, "anion's_vertical_detachment_energy": {"eV": {"ωB97M-V": 5.19, "PBE0-D3(BJ)": 4.69, "r²SCAN-D4": 4.33, "B2GP-PLYP-D3(BJ)": 4.59, "CCSD(T)": 4.87}, "agreement": "They agree on its sign, and span 0.86 eV (17% of ωB97M-V's).", "of_which_eV": {"spin–orbit": -0.03}}, "the_ion's_relaxation_from_the_neutral's_structure_in_ωB97M-V_eV": -0.46, "the_extra_electron's_orbital_in_the_relaxed_anion_in_ωB97M-V": {"percent_on": {"Rh 4d": 59, "Br 4p": 41}, "rms_radius_Å": 1.9, "without_that_electron_it_is_a": "quartet"}}, "breaking": {"a_threshold_is": "The least energy that an electron has to bring, for two parts at rest in their lowest forms. An ion can appear later than that, since no barrier or rate of breaking is calculated, and attachment happens only at the molecule's resonances, which aren't calculated either. A negative threshold means that the step gives out energy. To break a bond into neutrals or an ion pair, an electron usually has to excite the molecule first, which can take several eV more than the energy given. Only the breaks that are listed were calculated, and another, such as one within a ligand or the loss of H2 or HX, may need less.", "breaks": [{"parts": [{"species": "RhBr3", "name": "rhodium tribromide", "spins": {"RhBr3": "singlet", "RhBr3⁺": "quartet", "RhBr3⁻": "quartet"}, "in_ωB97M-V_eV": {"adiabatic ionisation energy": 9.73, "adiabatic electron affinity": 4.2}}, {"species": "Br", "name": "bromine atom", "spins": {"Br": "doublet", "Br⁺": "triplet", "Br⁻": "singlet"}, "in_ωB97M-V_eV": {"adiabatic ionisation energy": 11.71, "adiabatic electron affinity": 3.23}}], "thresholds": [{"bond dissociation energy at 0 K": "RhBr4 → RhBr3 + Br", "eV": {"ωB97M-V": 1.38, "PBE0-D3(BJ)": 1.79, "r²SCAN-D4": 2.13, "B2GP-PLYP-D3(BJ)": 1.79, "CCSD(T)": 1.62}, "agreement": "They agree on its sign, and span 0.75 eV (54% of ωB97M-V's).", "of_which_eV": {"zero-point": -0.02, "spin–orbit": -0.13}}, {"dissociative ionisation": "e⁻ + RhBr4 → RhBr3⁺ + Br + 2 e⁻", "eV": {"ωB97M-V": 11.11, "PBE0-D3(BJ)": 10.99, "r²SCAN-D4": 10.95, "B2GP-PLYP-D3(BJ)": 10.96, "CCSD(T)": 11.04}, "agreement": "They agree on its sign, and span 0.16 eV (1% of ωB97M-V's).", "of_which_eV": {"zero-point": -0.02, "spin–orbit": -0.17}, "dissociation_energy_of_RhBr4⁺_into_these_in_ωB97M-V_eV": 1.74}, {"dissociative ionisation": "e⁻ + RhBr4 → RhBr3 + Br⁺ + 2 e⁻", "eV": {"ωB97M-V": 13.09, "PBE0-D3(BJ)": 13.54, "r²SCAN-D4": 13.94, "B2GP-PLYP-D3(BJ)": 13.46, "CCSD(T)": 13.3}, "agreement": "They agree on its sign, and span 0.85 eV (6% of ωB97M-V's).", "of_which_eV": {"zero-point": -0.02, "spin–orbit": -0.18}, "dissociation_energy_of_RhBr4⁺_into_these_in_ωB97M-V_eV": 3.71}, {"dissociative attachment": "e⁻ + RhBr4 → RhBr3⁻ + Br", "eV": {"ωB97M-V": -2.82, "PBE0-D3(BJ)": -2.29, "r²SCAN-D4": -1.8, "B2GP-PLYP-D3(BJ)": -1.94, "CCSD(T)": -2.42}, "agreement": "They agree on its sign, and span 1.02 eV (36% of ωB97M-V's).", "of_which_eV": {"zero-point": -0.04, "spin–orbit": -0.2}, "dissociation_energy_of_RhBr4⁻_into_these_in_ωB97M-V_eV": 1.83}, {"dissociative attachment": "e⁻ + RhBr4 → RhBr3 + Br⁻", "eV": {"ωB97M-V": -1.85, "PBE0-D3(BJ)": -1.47, "r²SCAN-D4": -1.2, "B2GP-PLYP-D3(BJ)": -1.44, "CCSD(T)": -1.64}, "agreement": "They agree on its sign, and span 0.65 eV (35% of ωB97M-V's).", "of_which_eV": {"zero-point": -0.02, "spin–orbit": 0.03}, "dissociation_energy_of_RhBr4⁻_into_these_in_ωB97M-V_eV": 2.79}, {"ion pair": "e⁻ + RhBr4 → RhBr3⁺ + Br⁻ + e⁻", "eV": {"ωB97M-V": 7.88, "PBE0-D3(BJ)": 7.73, "r²SCAN-D4": 7.63, "B2GP-PLYP-D3(BJ)": 7.73, "CCSD(T)": 7.78}, "agreement": "They agree on its sign, and span 0.25 eV (3% of ωB97M-V's).", "of_which_eV": {"zero-point": -0.02, "spin–orbit": -0.02}}]}], "notes": ["In ωB97M-V the lowest dissociative ionisation here is e⁻ + RhBr4 → RhBr3⁺ + Br + 2 e⁻, at 11.11 eV. It's the lowest in the other methods too.", "In ωB97M-V the lowest dissociative attachment here is e⁻ + RhBr4 → RhBr3⁻ + Br, at -2.82 eV. It's the lowest in the other methods too."]}, "structures": [{"species": "RhBr4", "spin": "doublet", "⟨S²⟩_in_ωB97M-V": 0.76, "spins_relaxed": ["doublet", "quartet", "sextet"], "electronic_energies_of_other_low_spins_over_this_one_eV": {"quartet": {"ωB97M-V": 0.47, "PBE0-D3(BJ)": 0.52, "r²SCAN-D4": 0.67, "B2GP-PLYP-D3(BJ)": 0.97}}, "starts_relaxed": {"by the learned potential": 42, "by DFT": 16}, "in_ωB97X-D3(BJ)": {"parts": [{"part": "Rh", "count": 1, "Hirshfeld_charge_e": 0.39, "Hirshfeld_spin": 0.58}, {"part": "Br", "count": 2, "distances_Å": {"Rh–Br": 2.293}, "Hirshfeld_charge_e": -0.06, "Hirshfeld_spin": 0.05}, {"part": "Br", "count": 2, "distances_Å": {"Rh–Br": 2.329}, "Hirshfeld_charge_e": -0.13, "Hirshfeld_spin": 0.16}], "angles_degrees": {"Br–Rh–Br": [99, 102, 143]}, "zero_point_energy_eV": 0.093, "harmonic_wavenumbers_cm⁻¹": "44 58 60 62 85 241 310 314 327", "atoms_Å": "Rh 0.000 0.000 0.000; Br -0.285 1.786 -1.410; Br -0.713 0.872 2.038; Br 2.280 0.085 0.229; Br -0.272 -1.803 -1.449"}}, {"species": "RhBr4⁺", "spin": "singlet", "spins_relaxed": ["singlet", "triplet", "quintet"], "electronic_energies_of_other_low_spins_over_this_one_eV": {"triplet": {"ωB97M-V": 0.19, "PBE0-D3(BJ)": 0.58, "r²SCAN-D4": 1.11, "B2GP-PLYP-D3(BJ)": 1.38}, "quintet": {"ωB97M-V": 0.42, "PBE0-D3(BJ)": 0.7, "r²SCAN-D4": 1.17, "B2GP-PLYP-D3(BJ)": 1.4}}, "starts_relaxed": {"by the learned potential": 60, "by DFT": 25}, "in_ωB97X-D3(BJ)": {"parts": [{"part": "Rh", "count": 1, "Hirshfeld_charge_e": 0.47}, {"part": "Br", "count": 4, "distances_Å": {"Rh–Br": 2.252}, "Hirshfeld_charge_e": 0.13}], "angles_degrees": {"Br–Rh–Br": [109, 110]}, "zero_point_energy_eV": 0.1, "harmonic_wavenumbers_cm⁻¹": "54 54 55 69 70 270 345 346 346", "atoms_Å": "Rh 0.000 0.000 0.000; Br -0.496 1.701 -1.390; Br -1.062 0.298 1.963; Br 2.224 -0.063 0.347; Br -0.669 -1.941 -0.924"}}, {"species": "RhBr4⁻", "spin": "triplet", "⟨S²⟩_in_ωB97M-V": 2.01, "spins_relaxed": ["singlet", "triplet", "quintet"], "electronic_energies_of_other_low_spins_over_this_one_eV": {"singlet": {"ωB97M-V": 0.1, "PBE0-D3(BJ)": 0.25, "r²SCAN-D4": 0.35, "B2GP-PLYP-D3(BJ)": -0.02}}, "starts_relaxed": {"by the learned potential": 60, "by DFT": 24}, "in_ωB97X-D3(BJ)": {"parts": [{"part": "Rh", "count": 1, "Hirshfeld_charge_e": 0.29, "Hirshfeld_spin": 1.45}, {"part": "Br", "count": 4, "distances_Å": {"Rh–Br": 2.395}, "Hirshfeld_charge_e": -0.32, "Hirshfeld_spin": 0.14}], "angles_degrees": {"Br–Rh–Br": [95, 147]}, "zero_point_energy_eV": 0.087, "harmonic_wavenumbers_cm⁻¹": "36 83 86 86 89 215 218 292 292", "atoms_Å": "Rh 0.000 0.000 0.000; Br -1.212 1.617 -1.284; Br -0.698 0.873 2.118; Br 2.134 -0.742 0.794; Br -0.226 -1.744 -1.625"}}], "notes_on_the_results": {"doubts": ["ωB97M-V is 0.40 eV from CCSD(T) for e⁻ + RhBr4 → RhBr3⁻ + Br, so the main value is unsure.", "CCSD(T) is unsure, since its triples move it by 0.82 eV for e⁻ + RhBr4 → RhBr3⁻ + Br.", "The methods disagree on the spin of RhBr4⁻: the singlet is lower in B2GP-PLYP-D3(BJ), by up to 0.02 eV. The relaxed RhBr4⁻ is taken as the triplet in every method.", "The methods disagree on the spin of RhBr3: the triplet is lower in PBE0-D3(BJ) and r²SCAN-D4, by up to 0.19 eV. The relaxed RhBr3 is taken as the singlet in every method.", "The methods disagree on the spin of RhBr3: the quintet is lower in r²SCAN-D4, by up to 0.06 eV. The relaxed RhBr3 is taken as the singlet in every method.", "The methods disagree on the spin of RhBr3⁺: the doublet is lower in ωB97M-V, by up to 0.06 eV. The relaxed RhBr3⁺ is taken as the quartet in every method.", "The doublet of RhBr3⁻ lies too close to its quartet to be sure of its spin.", "In ωB97M-V, RhBr4⁺ at the neutral's structure is a mixture of spins (⟨S²⟩ is 0.35, against 0.00 for a pure singlet), and no energy is corrected for that."]}, "run_times": ["search over shapes, conformers and spins, with the learned potential OrbMol-v2 (5 atoms): 21 s on 4 vCPUs (AMD EPYC).", "ωB97X-D3(BJ) relaxations of a neutral species, with its vibrations, and its single points in four functionals and with spin–orbit coupling, and its ions at that structure, its Hartree–Fock orbitals and its dipole in small fields, in PySCF, 2 runs (4 to 5 atoms): 1,578 to 7,018 s each on 8 vCPUs (AMD EPYC).", "CCSD(T) in a quadruple-zeta basis, in PySCF, 12 runs (4 to 5 atoms): 320 to 4,243 s each on 16 vCPUs (AMD EPYC, Intel Xeon).", "search over the ions' shapes, conformers and spins, with the learned potential OrbMol-v2, 2 runs (4 to 5 atoms): 39 to 40 s each on 4 vCPUs (AMD EPYC, Intel Xeon).", "ωB97X-D3(BJ) relaxations of a cation, with its vibrations, and its single points in four functionals and with spin–orbit coupling, in PySCF, 2 runs (4 to 5 atoms): 3,077 to 8,695 s each on 8 vCPUs (AMD EPYC, Intel Xeon).", "ωB97X-D3(BJ) relaxations of an anion, with its vibrations, and its single points in four functionals and with spin–orbit coupling, in PySCF, 2 runs (4 to 5 atoms): 2,374 to 5,498 s each on 8 vCPUs (AMD EPYC, Intel Xeon).", "ωB97X-D3(BJ) relaxations of a cation, with a single point in ωB97M-V, in PySCF (5 atoms): 373 s on 4 vCPUs (Intel Xeon).", "ωB97X-D3(BJ) relaxations of a cation, with its vibrations, and its single points in four functionals and with spin–orbit coupling, in PySCF, 2 runs (1 to 4 atoms): 17 to 310 s each on 4 vCPUs (AMD EPYC).", "ωB97X-D3(BJ) relaxations of a neutral species, with its vibrations, and its single points in four functionals and with spin–orbit coupling, and its ions at that structure, its Hartree–Fock orbitals and its dipole in small fields, in PySCF (1 atoms): 18 s on 4 vCPUs (AMD EPYC).", "CCSD(T) in a quadruple-zeta basis, in PySCF, 3 runs (1 atoms): 13 to 16 s each on 4 vCPUs (AMD EPYC).", "ωB97X-D3(BJ) relaxations of an anion, with its vibrations, and its single points in four functionals and with spin–orbit coupling, in PySCF (1 atoms): 22 s on 4 vCPUs (AMD EPYC).", "a repeat of two charges' ωB97M-V single points, for the orbital between them, in PySCF (5 atoms): 247 s on 8 vCPUs (Intel Xeon)."]}